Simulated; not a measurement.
{"formula": "C12H12AgCuN3O7", "space_group": "P-1", "property": "magnetic ground state among collinear orders", "method": {"name": "r²SCAN+rVV10", "program": "dft", "known_error": "On insulators without a U in our tests, it told rightly whether a magnet has a net moment or is an antiferromagnet in 124 of 135, missed measured ordered moments by 0.4 μB on average, and gave an order to 9 of 22 that really have none. Its competing phases and elements may have used any of our builds. Put on one zero, their energies agreed within 0.13 meV per atom in nine of ten, but about one magnetic run in fifty ended in another state."}, "notes": ["The moments are spins alone, and a site's is that within a sphere whose radius is about 0.4 of its atom's shortest bond.", "A label such as O1 counts that element's sites, in the structure's order.", "Without a U, the gap in r²SCAN+rVV10 of a compound with moments on an open d shell can be several times too narrow."], "caution": "Some of these results are doubtful; see the notes after them.", "structure": {"cell": {"a": 7.651, "b": 8.145, "c": 13.369, "alpha": 90.1, "beta": 99.33, "gamma": 116.65}, "sites": [["Ag", "2i", 0.0831, 0.0984, 0.3184], ["Cu", "2i", 0.1, 0.5553, 0.8338], ["C", "2i", 0.0734, 0.6703, 0.354], ["C", "2i", 0.0814, 0.879, 0.1161], ["C", "2i", 0.0849, 0.7794, 0.0314], ["C", "2i", 0.0911, 0.3051, 0.0447], ["C", "2i", 0.1186, 0.3556, 0.6323], ["C", "2i", 0.1354, 0.29, 0.5391], ["C", "2i", 0.2507, 0.7753, 0.4354], ["C", "2i", 0.2641, 0.7651, 0.0293], ["C", "2i", 0.2724, 0.2907, 0.0287], ["C", "2i", 0.2943, 0.4369, 0.7091], ["C", "2i", 0.432, 0.8536, 0.1173], ["C", "2i", 0.4862, 0.4599, 0.6837], ["O", "2i", 0.1022, 0.6063, 0.276], ["O", "2i", 0.1041, 0.3977, 0.1232], ["O", "2i", 0.1763, 0.8027, 0.7464], ["O", "2i", 0.2874, 0.6817, 0.9576], ["O", "2i", 0.2948, 0.4896, 0.7976], ["O", "2i", 0.2984, 0.0191, 0.647], ["O", "2i", 0.4366, 0.8391, 0.6838], ["N", "2i", 0.0845, 0.9649, 0.1861], ["N", "2i", 0.151, 0.2371, 0.4621], ["N", "2i", 0.3074, 0.8873, 0.6914], ["H", "2i", 0.2348, 0.8777, 0.4805], ["H", "2i", 0.235, 0.1521, -0.0013], ["H", "2i", 0.2705, 0.6783, 0.4872], ["H", "2i", 0.3377, 0.3841, 0.9714], ["H", "2i", 0.3837, 0.8423, 0.4017], ["H", "2i", 0.3814, 0.33, 0.0987], ["H", "2i", 0.3805, 0.8056, 0.1884], ["H", "2i", 0.3978, 0.4931, 0.2489], ["H", "2i", 0.4703, 0.3317, 0.649], ["H", "2i", 0.4473, 0.1782, 0.8911], ["H", "2i", 0.4859, 1.0032, 0.1222], ["H", "2i", 0.4706, 0.4368, 0.3718]], "relaxed_in": "r²SCAN+rVV10", "starting_structure": "a measured one from the Crystallography Open Database"}, "values": {"magnetic_order": "ferromagnetic", "kind_of_order_is_decided_in_this_method": false, "net_moment_μB_per_formula_unit": 1.0, "magnetisation_T": 0.032, "site_moments_μB": {"Cu": 0.66, "O1": 0.06, "O2": 0.05, "O4": 0.05, "O5": 0.06}, "list_of_orders": [{"order": "spins opposed in all of the Cu–Cu pairs at 4.89 Å, none at 7.36 Å and all at 7.81 Å", "energy_meV_per_magnetic_atom": -0.1}, {"order": "spins opposed in all of the Cu–Cu pairs at 4.89 Å, none at 7.36 Å and none at 7.81 Å", "energy_meV_per_magnetic_atom": -0.1}, {"order": "spins opposed in none of the Cu–Cu pairs at 4.89 Å, all at 7.36 Å and none at 7.81 Å", "energy_meV_per_magnetic_atom": -0.1}, {"order": "spins opposed in none of the Cu–Cu pairs at 4.89 Å, all at 7.36 Å and all at 7.81 Å", "energy_meV_per_magnetic_atom": -0.1}, {"order": "parallel spins", "energy_meV_per_magnetic_atom": 0}]}, "ground_state": {"method": "r²SCAN+rVV10", "program": "dft", "energy_above_hull_meV_per_atom": 371}, "notes_on_the_results": {"notes": ["By their coarse meshes of k-points, the list's energies can be several meV off.", "The lowest orders that were compared lie within 1 meV per magnetic atom of each other, so in this method the crystal would order only below about 10 K, if at all, unless other pairs of spins couple more strongly.", "Its volume ends 5% smaller than in the measured structure from which it began. The calculation leaves out thermal and zero-point expansion.", "The magnetic order is undecided, since the lowest states are too close to rank with confidence. One of them has opposed spins and no net moment, and the values are for another.", "This is the lowest state found from 17 collinear starts. The list's distances and energies, per Cu, are from rougher runs with fewer k-points, on the structure relaxed from parallel spins. The differences below zero are too small for those runs to tell, and the lowest had no final run. In the rougher runs, an opposed order at −0.1 meV per Cu has a gap in r²SCAN+rVV10 that is 0.06 eV wider than parallel spins'. The list leaves out further states, from 0.0 up."]}}